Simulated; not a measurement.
{"formula": "Hf2Fe2CoIrAl2", "space_group": "P-4m2", "property": "Mössbauer parameters", "of": {"nucleus": "193Ir"}, "method": {"name": "r²SCAN", "program": "dft", "known_error": "These runs use's own PAW data, which differ from the ground state's."}, "notes": ["Spin–orbit coupling is left out, which can move the gradients at and beside Hf and Ir. In our tests it moved some heavy elements' by next to nothing, and Bi's in Bi₂Se₃ by over half.", "The remaining notes are on the crystal's structure and ground state.", "r²SCAN puts the magnetic metals Cr, Fe and Co too low in energy beside many of their compounds, so one that has been made can seem unstable, most of all where that element is among its competing phases.", "The ground state's two gaps alone don't show whether spin–orbit coupling has inverted the bands.", "In an intermetallic compound, boride, carbide or silicide of a transition metal, the gap in r²SCAN can be too wide as well as too narrow."], "structure": {"cell": {"a": 4.284, "c": 6.067}, "sites": [["Hf", "2g", 0, 0.5, 0.2402], ["Fe", "1a", 0, 0, 0], ["Fe", "1c", 0.5, 0.5, 0.5], ["Co", "1b", 0.5, 0.5, 0], ["Ir", "1d", 0, 0, 0.5], ["Al", "2g", 0, 0.5, 0.7505]], "relaxed_in": "r²SCAN", "starting_structure": "a calculated one from the Open Quantum Materials Database"}, "values": {"sites": {"Ir": {"isomer_shift_mm_per_s": 0.86, "quadrupole_splitting_mm_per_s": 0.29, "Vzz_1e21_V_per_m2": 1.85, "asymmetry": 0, "Vzz_axis": "along c"}}}, "ground_state": {"method": "r²SCAN", "program": "dft", "energy_above_hull_meV_per_atom": 81, "magnetic_order": "none"}, "notes_on_the_results": {"notes": ["The parameters are for atoms at rest. Velocities are for the γ ray of 73 keV. The splitting has the sign of eQVzz, for the ground level's tabulated quadrupole moment Q of +751 mb (Stone, IAEA, INDC(NDS)-0833, 2021).", "By Löwdin's projections in the DFT code, Ir's d orbitals hold 8.01 electrons, and dxy + dx²−y² − (dxz + dyz)/2 − dz² is +0.01, with z along the axis of Vzz. These counts move charge from anions to cations, so they compare only between sites with like neighbours, and to about 0.03 electron. A positive imbalance makes Vzz more positive, but uneven p orbitals, which aren't counted, often outweigh it.", "The isomer shift is against Ir metal, from the density at the nucleus by a straight line that is fitted to the measured shifts of 7 sites. So few sites make the known error itself unsure, and five of them are complex ions, which we calculated in salts of our own choice."]}, "run_times": {"this_property": ["r²SCAN single point with electric field gradients (8 atoms, 360 k-points): 15 s on 4 vCPUs (Intel Xeon).", "r²SCAN single point (8 atoms, 360 k-points): 26 s on 4 vCPUs (AMD EPYC).", "Together these used 2.7 vCPU-minutes."]}}